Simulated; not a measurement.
{"formula": "Ti5TaC4", "space_group": "C2/m", "property": "magnetic moments under pressure", "method": {"name": "r²SCAN, from cells of slightly less and more volume with the shape and atoms relaxed, at 0 K", "program": "dft", "known_error": "In our tests of r²SCAN on three strongly magnetic metals, the net moment's fall with pressure was within 12% of the measured one in two of them, but three times too small in YFe₂, and in 29 crystals whose d ln m/d ln V was 1 or more, another meta-GGA found no magnetic order in half, and typically differed by a factor of two in the rest."}, "notes": ["The values leave out spin–orbit coupling."], "caution": "Some of these results are doubtful; see the notes after them.", "structure": {"cell": {"a": 13.271, "b": 3.101, "c": 6.17, "beta": 105.03}, "sites": [["Ti", "2a", 0, 0, 0], ["Ti", "4i", 0.3318, 0, 0.1785], ["Ti", "4i", 0.335, 0, 0.648], ["Ta", "2c", 0, 0, 0.5], ["C", "4i", 0.1715, 0, 0.5933], ["C", "4i", 0.496, 0, 0.2411]], "relaxed_in": "r²SCAN", "starting_structure": "a calculated one from the Alexandria database"}, "values": {"log_moment_slope_with_log_volume": 0.08, "hydrostatic_bulk_modulus_GPa": 196}, "ground_state": {"method": "r²SCAN", "program": "dft", "energy_above_hull_meV_per_atom": 67, "magnetic_order": "antiferromagnetic"}, "notes_on_the_results": {"notes": ["With 2% less and more volume (steps of 0.02 in ln V), and the shape and atoms relaxed, in the same magnetic order, the pressure changes by +4.09 and −3.74 GPa, which is a bulk modulus of 196 GPa. Each 1% of volume changes a by 0.30%, b by 0.30% and c by 0.37%, and the angles too.", "The integral of the spin density's size, which is 0.12 μB per atom, changes by −0.37% when squeezed and by −0.05% when stretched, so d ln m/d ln V is 0.08.", "Its elastic constants didn't settle whether the structure is mechanically stable, and these results are for it with its symmetry kept.", "The remaining notes are on the crystal's structure and ground state.", "Only some starts reach its moments, and DFT often gives such a metal moments that the real one lacks, so this one's may not be real."]}, "run_times": {"this_property": ["r²SCAN relaxation in a fixed cell, 7 runs (20 atoms, 400 k-points, spin-polarised): from 58 s (2 steps) to 2.0 min (4 steps) on 16 vCPUs (AMD EPYC), summing to 11 min."]}}